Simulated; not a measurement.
{"formula": "Ba3Cr2O7", "space_group": "P-1", "property": "Bader charges", "method": {"name": "r²SCAN+U (U = 1 eV on Cr), with Bader's analysis of the density", "program": "our DFT code", "known_error": "In our tests on over 100 crystals, our DFT code's and VASP's mean charges of an element differed by 0.01 e in the median, and by about 0.3 e at most, in perchlorates, where our DFT code's match a calculation with all the electrons."}, "notes": ["Sites are numbered by element in the order of the structure's list, and are given only where an element's atoms differ by 0.05 e or more.", "A Bader charge is not an oxidation state: in a salt it's usually smaller, and in an alloy it also counts how the atoms share the space.", "Our own script averages the atoms' charges, and gives any maximum of the density on a bond between two like atoms of a non-metal or metalloid to those atoms.", "The remaining notes are on the crystal's structure and ground state.", "r²SCAN+U can choose the wrong magnetic order, or give one to a crystal that really has none.", "With a U, an order of the d orbitals can distort a crystal far more than it really does."], "caution": "The crystal's structure or ground state is in some doubt; see the notes after the results.", "values": {"mean_charges_e": {"Ba": 1.55, "Cr": 2.03, "O": -1.24}, "charges_of_unlike_sites_e": {"O1": -1.12, "O2": -1.24, "O3": -1.21, "O4": -1.24, "O5": -1.25, "O6": -1.27, "O7": -1.29, "O8": -1.26}, "mean_basin_volumes_Å3": {"Ba": 21.8, "Cr": 7.0, "O": 12.3}}, "structure": {"cell": {"a": 4.022, "b": 7.926, "c": 10.769, "alpha": 100.82, "beta": 100.67, "gamma": 90.12}, "sites": [["Ba", "2i", 0.317, 0.1615, 0.6383], ["Ba", "2i", 0.3184, 0.6621, 0.6377], ["Ba", "2i", 0.4989, 0.2574, 0.9994], ["Cr", "2i", 0.0966, 0.5377, 0.1901], ["Cr", "2i", 0.105, 0.0358, 0.1832], ["O", "1a", 0, 0, 0], ["O", "1c", 0, 0.5, 0], ["O", "2i", 0.0927, 0.3047, 0.1862], ["O", "2i", 0.0946, 0.7981, 0.186], ["O", "2i", 0.1764, 0.0939, 0.3627], ["O", "2i", 0.1849, 0.5974, 0.3694], ["O", "2i", 0.4039, 0.4553, 0.8085], ["O", "2i", 0.4181, 0.9558, 0.8149]], "relaxed_in": "r²SCAN+U (U = 1 eV on Cr)", "starting_structure": "a guess, made by putting other elements into a structure that a learned potential had relaxed, and scaling its cell"}, "ground_state": {"method": "r²SCAN+U", "program": "our DFT code", "energy_above_hull_meV_per_atom": 89, "magnetic_order": "antiferromagnetic"}, "notes_on_the_results": {"notes": ["The remaining notes are on the crystal's structure and ground state.", "The crystal's relaxation began in space group I4/mmm with 12 atoms in the primitive cell, and didn't keep that symmetry.", "The pattern of the opposed spins is in doubt, since the order that was lowest in rougher runs seems to lack a change of structure by which the ground state gained.", "Against the structure on which the magnetic orders were first compared, the lowest one's relaxation strains the crystal by up to 1.5% and shifts atoms by up to 0.10 Å.", "In our tests on oxides of tetravalent or pentavalent Cr, so narrow a gap in r²SCAN with a U was typically a quarter of HSE06's. So it may be several times too narrow, though the only one that we could set against measurement was too wide."]}, "run_times": {"this_property": ["Our DFT code, r²SCAN+U single point with Bader charges (48 atoms, 240 k-points, spin-polarised): 7.7 min on 32 vCPUs (AMD EPYC)."]}}